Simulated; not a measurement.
{"formula": "Ni2PdPt", "space_group": "Cmmm", "property": "band gap", "method": {"name": "HSE06, without phonons or spin–orbit coupling", "program": "dft", "known_error": "In our tests HSE06 closed several narrow gaps, of up to 0.3 eV, and an optical one of 0.75 eV. A zero can also be false where the real crystal has a lower symmetry."}, "notes": ["The remaining notes are on the crystal's structure and ground state.", "r²SCAN can give a metal moments that are too large, or that the real one lacks, and can choose the wrong order."], "structure": {"cell": {"a": 5.409, "b": 7.162, "c": 2.696}, "sites": [["Ni", "4e", 0.25, 0.25, 0], ["Pd", "2c", 0.5, 0, 0.5], ["Pt", "2d", 0, 0, 0.5]], "relaxed_in": "r²SCAN", "starting_structure": "a calculated one from the Alexandria database"}, "values": {"band_gap_eV": 0.0}, "ground_state": {"method": "r²SCAN", "program": "dft", "energy_above_hull_meV_per_atom": 18, "band_gap_eV": 0.0, "band_gap_with_spin_orbit_eV": 0.0, "magnetic_order": "ferromagnetic"}, "notes_on_the_results": {"notes": ["Neither spin has a gap at the Fermi level in HSE06."]}, "run_times": {"this_property": ["HSE06 single point with band energies (4 atoms, 250 k-points, bands at 12 k-points, spin-polarised): 28 s on 16 vCPUs (AMD EPYC).", "HSE06 single point (4 atoms, 250 k-points, spin-polarised): 23 s on 16 vCPUs (AMD EPYC).", "Together these used 14 vCPU-minutes."]}}